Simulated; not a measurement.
{"formula": "Hf2Fe3Sn", "space_group": "P6_3/mmc", "property": "Mössbauer parameters", "of": {"nucleus": "119Sn"}, "method": {"name": "r²SCAN", "program": "dft", "known_error": "In our tests its isomer shifts missed 27 measured ones by 0.12 mm/s on average, and its splittings were typically a quarter off, and too large for tin(II)."}, "notes": ["The parameters are for atoms at rest. Velocities are for the γ ray of 23.87 keV. The splitting has the sign of eQVzz, for the excited level's tabulated quadrupole moment Q of −132 mb (Stone, IAEA, INDC(NDS)-0833, 2021).", "The hyperfine field rests on the calculated magnetic order, leaves out its orbital and dipolar parts, and isn't given as a value. At Sb in Pd₂MnSb it was 15% too large (Phys. Rev. C 13, OSTI 7362589).", "The isomer shift is against CaSnO₃ or SnO₂, from the density at the nucleus by a straight line that is fitted to the measured shifts of 27 sites. How well it ranks similar crystals hasn't been tested.", "Spin–orbit coupling is left out, which can move the gradients at and beside Hf and Sn. In our tests it moved some heavy elements' by next to nothing, and Bi's in Bi₂Se₃ by over half.", "The gradients are those of the magnetic state, whose order, uneven filling of the orbitals or slight distortion can give a site a gradient or an asymmetry that the structure's symmetry forbids.", "A range runs over a site's atoms, which the magnetic state makes differ.", "The remaining notes are on the crystal's structure and ground state.", "r²SCAN puts the magnetic metals Cr, Fe and Co too low in energy beside many of their compounds, so one that has been made can seem unstable, most of all where that element is among its competing phases.", "r²SCAN can give a metal moments that are too large, or that the real one lacks, and can choose the wrong order."], "caution": "The crystal's structure or ground state is in some doubt; see the notes after the results.", "values": {"sites": {"Sn": {"isomer_shift_mm_per_s": 1.41, "quadrupole_splitting_mm_per_s": {"from": 0.3, "to": 0.55}, "Vzz_1e21_V_per_m2": {"from": -6.64, "to": -3.56}, "asymmetry": 0, "Vzz_axis": "along c", "contact_hyperfine_field_T": null}}}, "structure": {"cell": {"a": 5.142, "c": 8.403}, "sites": [["Hf", "4f", "1/3", "2/3", 0.0659], ["Fe", "6h", 0.8216, 0.6432, 0.25], ["Sn", "2a", 0, 0, 0]], "relaxed_in": "r²SCAN", "starting_structure": "a calculated one from the Alexandria database"}, "ground_state": {"method": "r²SCAN", "program": "dft", "energy_above_hull_meV_per_atom": 36, "magnetic_order": "antiferromagnetic", "kind_of_order_is_decided_in_this_method": false}, "notes_on_the_results": {"notes": ["At Sn the calculation gives a contact hyperfine field of size 0.0 to 0.9 T.", "By Löwdin's projections, Sn's valence shell holds 1.31 s and 3.37 p electrons, of which the p orbital along the axis of Vzz holds 1.18 electrons, and the two across it 1.10 each on average. These counts move charge from anions to cations, so they compare only between sites with like neighbours, and to about 0.03 electron. In our tests an imbalance of under 0.2 electron followed the gradient poorly. In a few test crystals an s electron was worth about +3.6 mm/s of shift, and a p electron −0.4.", "The remaining notes are on the crystal's structure and ground state.", "The magnetic order is undecided, since the lowest states are too close to rank with confidence.", "In its magnetic order, a distortion shifts atoms by up to 0.01 Å, which is averaged out in the structure that is given."]}, "run_times": {"this_property": ["r²SCAN single point with electric field gradients, 2 runs (24 atoms, spin-polarised): 2.9 min (300 k-points) and 5.7 min (588 k-points) on 16 vCPUs (Intel Xeon).", "r²SCAN single point (24 atoms, 300 k-points, spin-polarised): 3.0 min on 16 vCPUs (Intel Xeon).", "Together these used 3.1 vCPU-hours."]}}